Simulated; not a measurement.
{"film": "amorphous InGaZnO₄ of low density (4.75 g/cm³)", "defect": "none", "method": "Plane-wave PAW DFT in VASP 6.6.1, with the potentials In_d, Ga_d_GW, Zn, O and H, at 450 eV, in a periodic amorphous cell of about 72 metal atoms, made self-consistent at the one k-point (¼, ¼, ¼). Each run begins with a rough one in PBEsol, which in a charged cell gives a BRMIX warning, as it starts from neutral atoms. Every run is a single point at a structure that r²SCAN relaxed in our DFT code, in a cell that a learned potential had quenched. r²SCAN and LAK are meta-GGAs, and HSE06 is a screened hybrid. A quadrupole coupling, as NMR sees it, is C_Q = eQV_zz/h, where V_zz is the largest principal value in size of the electric field gradient at the nucleus, with the atoms at rest and no spin. η is that tensor's asymmetry, from 0 to 1, and near 1 the sign of C_Q means little. Q is 2.85783 for ²H, −25.58 for ¹⁷O, 772 for ¹¹⁵In, 107 for ⁷¹Ga and 122 for ⁶⁷Zn, in mb (Pyykkö, Mol. Phys. 116, 1328, 2018), the last good to 8%. The cores are frozen, so their polarisation is left out. Semicore r²SCAN frees the s and p shells under the metals' d shells, with their _sv_GW potentials at 520 eV. In, Ga and Zn count as bonded to O within 2.65, 2.35 and 2.5 Å, and to H within 2.45, 2.2 and 2.25, and H to O within 1.3.", "film's_making": "The film is modelled by 8 cubic, periodic and stoichiometric cells of 168 atoms, with no surface and no hydrogen of their own. A learned potential cooled each from a melt, at 10 K/ps from 1,900 to 700 K, in a swollen box that it then released, which left it less dense, with wider voids. r²SCAN relaxed the cells to zero pressure, though a cube keeps a shear stress of about 1 GPa, and aged them: it put a vacancy (neutral, and +2) or a proton at each O, or a hydride beside each metal atom, relaxed, undid that and relaxed again, and kept any form that was over 0.04 eV lower with no O–O or metal–metal bond. A wider search can still find lower ones. A sputtered or ALD film isn't made so, and its structure may differ.", "known_errors": "Against PySCF's r²SCAN with all electrons in 11 small molecules, the gradients at In, Ga and Zn were on average 10 to 12% too small with the usual potentials, and 2 to 4% with semicore ones, which free the next s and p shells. With either they were about 4% too small at O, and 3% too large at H. In four cells of amorphous InGaZnO₄, semicore potentials raised In's by 10%, Ga's by 9% and Zn's by 4%. No value here is corrected for that. In five defects' cells with the usual potentials, a cutoff of 600 eV or four k-points moved an element's in r²SCAN by under 1% on average. No larger cell was tried, and no second code has repeated a film.", "lab_check": "Against seven measured couplings of Zn, Ga and O in crystalline oxides and hydroxides, r²SCAN's median miss was 20%, which misses our bar of 15%, LAK's 20% and HSE06's 18%. r²SCAN's were 20 to 26% too small at three Ga, 43% at the one Zn, and up to 17% too large at three O. With semicore potentials, which we tried afterwards, its median miss was 18%. We found none at In or H, or in a film.", "series": "Quadrupole couplings: perfect cells of amorphous InGaZnO₄ of low density (4.75 g/cm³)", "cell": {"name": "cell 8", "atoms": "In24 Ga24 Zn24 O96", "side_Å": 13.98, "film's_density_g/cm³": 4.75}, "¹¹⁵In": {"columns": "the atom (and its neighbours), its shortest and longest bonds in Å, C_Q in MHz in r²SCAN, LAK, HSE06 and semicore r²SCAN, and η in r²SCAN", "rows": ["0 (5 O) 2.03 2.21 -270 -268 -284 -272 0.07", "1 (5 O) 2.08 2.27 -157 -153 -167 -177 0.59", "2 (5 O) 2.07 2.17 -110 -107 -117 -112 0.74", "3 (6 O) 2.11 2.61 287 285 302 306 0.46", "4 (5 O) 2.03 2.26 224 221 240 247 0.78", "5 (5 O) 2.03 2.30 -179 -175 -190 -191 0.75", "6 (6 O) 2.14 2.29 -136 -135 -144 150 0.99", "7 (5 O) 2.09 2.12 239 235 253 266 0.23", "8 (4 O) 2.02 2.09 -218 -215 -231 -242 0.65", "9 (5 O) 2.04 2.24 -101 -99 -106 -106 0.54", "10 (4 O) 2.01 2.10 -116 -113 -124 -129 0.28", "11 (4 O) 2.06 2.09 314 307 330 358 0.44", "12 (5 O) 2.08 2.20 127 124 -134 134 0.99", "13 (5 O) 2.11 2.24 206 204 216 234 0.44", "14 (5 O) 2.08 2.41 -159 -157 -168 -182 0.29", "15 (5 O) 2.04 2.23 -305 -303 -324 -328 0.62", "16 (5 O) 2.09 2.29 278 274 291 313 0.45", "17 (5 O) 2.08 2.18 -147 -144 -157 -163 0.67", "18 (6 O) 2.09 2.35 -131 -131 -140 -134 0.77", "19 (6 O) 2.12 2.45 -99 -97 -105 -109 0.57", "20 (4 O) 2.05 2.10 130 129 138 154 0.99", "21 (6 O) 2.08 2.32 176 172 183 197 0.20", "22 (5 O) 2.04 2.23 190 188 201 213 0.88", "23 (4 O) 2.06 2.12 -206 -202 -221 -218 0.34"], "mean_size_of_C_Q_MHz": {"all": {"r²SCAN": 188, "LAK": 185, "HSE06": 199, "semicore r²SCAN": 206}, "the 5 with 4 O": {"r²SCAN": 197, "LAK": 193, "HSE06": 209, "semicore r²SCAN": 220}, "the 14 with 5 O": {"r²SCAN": 192, "LAK": 189, "HSE06": 203, "semicore r²SCAN": 210}, "the 5 with 6 O": {"r²SCAN": 166, "LAK": 164, "HSE06": 175, "semicore r²SCAN": 179}}}, "⁷¹Ga": {"columns": "the atom (and its neighbours), its shortest and longest bonds in Å, C_Q in MHz in r²SCAN, LAK, HSE06 and semicore r²SCAN, and η in r²SCAN", "rows": ["24 (4 O) 1.78 1.91 27.2 27.1 28.3 29.3 0.44", "25 (4 O) 1.81 1.89 9.4 9.5 10.1 -10.1 0.96", "26 (4 O) 1.81 1.92 -16.9 -16.9 -17.5 -18.3 0.58", "27 (4 O) 1.81 1.89 -14.0 -13.9 -14.5 -15.2 0.44", "28 (4 O) 1.83 1.87 23.7 23.5 24.6 25.7 0.53", "29 (4 O) 1.81 1.89 13.5 13.5 13.9 14.9 0.52", "30 (4 O) 1.83 1.97 21.7 21.9 22.3 23.9 0.76", "31 (4 O) 1.81 1.90 26.3 26.0 27.1 28.3 0.76", "32 (4 O) 1.80 1.89 20.9 20.9 21.9 22.4 0.55", "33 (4 O) 1.82 1.94 -24.6 -24.5 -25.8 -26.4 0.87", "34 (5 O) 1.85 2.15 -24.0 -24.3 -25.2 -26.5 0.18", "35 (4 O) 1.83 1.88 -11.3 -11.2 -11.5 -12.6 0.14", "36 (4 O) 1.83 1.86 -7.1 -7.1 -7.2 -7.5 0.87", "37 (4 O) 1.83 1.89 -17.8 -17.8 -18.5 -19.3 0.45", "38 (4 O) 1.82 1.89 -19.7 -19.8 -20.6 -21.9 0.51", "39 (4 O) 1.83 1.90 18.3 18.3 18.8 19.9 0.76", "40 (4 O) 1.80 1.89 19.5 19.7 20.1 21.5 0.84", "41 (4 O) 1.83 1.86 -16.8 -16.7 -17.4 -18.5 0.38", "42 (4 O) 1.84 1.88 -9.0 -8.9 -9.2 -9.6 0.88", "43 (4 O) 1.81 1.88 19.1 19.2 19.8 20.0 0.33", "44 (4 O) 1.82 1.90 -19.4 -19.5 -20.6 -20.9 0.77", "45 (4 O) 1.82 1.86 -8.5 -8.6 -9.0 -9.5 0.76", "46 (4 O) 1.81 1.89 20.0 19.8 20.5 21.9 0.78", "47 (4 O) 1.81 1.90 12.9 12.9 13.6 13.8 0.74"], "mean_size_of_C_Q_MHz": {"all": {"r²SCAN": 17.6, "LAK": 17.6, "HSE06": 18.3, "semicore r²SCAN": 19.1}, "the 23 with 4 O": {"r²SCAN": 17.3, "LAK": 17.3, "HSE06": 17.9, "semicore r²SCAN": 18.8}}}, "⁶⁷Zn": {"columns": "the atom (and its neighbours), its shortest and longest bonds in Å, C_Q in MHz in r²SCAN, LAK, HSE06 and semicore r²SCAN, and η in r²SCAN", "rows": ["48 (4 O) 1.88 2.34 -36.1 -36.3 -38.3 -38.2 0.98", "49 (4 O) 1.88 2.18 43.7 44.6 44.6 44.5 0.51", "50 (4 O) 1.90 2.17 34.3 34.9 34.8 35.7 0.79", "51 (4 O) 1.93 2.10 27.5 28.1 27.9 28.7 0.33", "52 (3 O) 1.84 2.00 50.3 50.8 51.2 52.3 0.67", "53 (4 O) 1.90 2.01 -12.8 -13.0 -13.2 -12.2 0.67", "54 (4 O) 1.92 2.01 32.9 33.2 33.1 34.4 0.63", "55 (4 O) 1.89 2.14 30.3 31.0 30.9 31.8 0.82", "56 (3 O) 1.91 1.95 45.3 46.3 46.1 47.8 0.20", "57 (4 O) 1.90 2.07 21.3 21.6 21.8 22.4 0.88", "58 (4 O) 1.85 2.05 31.4 31.7 31.8 31.5 0.44", "59 (4 O) 1.82 2.17 -35.3 -35.3 -37.2 -36.2 0.75", "60 (3 O) 1.87 1.89 54.2 55.0 54.7 56.5 0.14", "61 (4 O) 1.92 2.07 22.4 22.7 22.6 24.5 0.64", "62 (3 O) 1.82 2.02 54.1 54.5 55.1 55.3 0.71", "63 (4 O) 1.91 2.25 33.0 33.5 33.7 33.9 0.46", "64 (3 O) 1.81 2.01 -46.8 -45.9 -50.3 -49.1 0.92", "65 (4 O) 1.89 2.10 -21.2 -21.2 -22.1 -21.8 0.71", "66 (4 O) 1.89 2.09 25.5 25.7 25.9 26.7 0.39", "67 (4 O) 1.89 1.96 14.2 14.3 14.4 14.2 0.61", "68 (4 O) 1.88 2.06 28.7 29.1 29.2 30.1 0.58", "69 (5 O) 1.91 2.35 -33.2 -33.5 -34.9 -34.6 0.84", "70 (4 O) 1.90 2.12 18.7 18.9 19.3 18.6 0.77", "71 (5 O) 1.98 2.26 21.2 21.7 21.4 22.4 0.75"], "mean_size_of_C_Q_MHz": {"all": {"r²SCAN": 32.3, "LAK": 32.6, "HSE06": 33.1, "semicore r²SCAN": 33.5}, "the 5 with 3 O": {"r²SCAN": 50.1, "LAK": 50.5, "HSE06": 51.5, "semicore r²SCAN": 52.2}, "the 17 with 4 O": {"r²SCAN": 27.6, "LAK": 27.9, "HSE06": 28.3, "semicore r²SCAN": 28.6}}}, "¹⁷O": {"columns": "the atom (and its neighbours), its shortest and longest bonds in Å, C_Q in MHz in r²SCAN, LAK, HSE06 and semicore r²SCAN, and η in r²SCAN", "rows": ["72 (InGaZn) 1.83 2.12 5.11 4.68 5.36 5.13 0.48", "73 (In2GaZn) 1.89 2.30 -1.84 -1.69 -1.96 -1.86 0.27", "74 (InGaZn) 1.88 2.30 5.09 4.82 5.13 5.10 0.09", "75 (In2Ga) 1.87 2.15 4.84 4.55 4.99 4.84 0.76", "76 (In2Ga) 1.86 2.13 4.83 4.29 5.12 4.84 0.14", "77 (In2Zn) 1.90 2.09 4.58 4.20 4.83 4.57 0.73", "78 (InGa2) 1.83 2.29 -4.92 -4.68 -5.02 -4.93 0.52", "79 (In3) 2.05 2.12 4.48 3.98 4.84 4.49 0.62", "80 (In2GaZn) 1.85 2.26 3.50 3.35 3.66 3.51 0.31", "81 (Ga2Zn) 1.83 1.90 5.44 -4.94 5.65 5.46 0.93", "82 (GaZn2) 1.84 2.00 4.78 4.53 4.83 4.77 0.51", "83 (InGaZn2) 1.86 2.34 2.81 2.66 2.82 2.80 0.78", "84 (InGaZn) 1.82 2.10 5.86 5.50 6.05 5.86 0.51", "85 (InGaZn) 1.82 2.10 5.43 5.05 5.61 5.43 0.20", "86 (InGaZn2) 1.86 2.32 -2.19 -2.11 -2.27 -2.20 0.67", "87 (InGa2) 1.81 2.18 5.84 5.38 6.05 5.85 0.54", "88 (In2Zn2) 2.06 2.16 -3.00 -2.79 -3.21 -3.00 0.91", "89 (GaZn2) 1.82 1.91 4.62 4.30 4.73 4.63 0.83", "90 (InGaZn2) 1.87 2.26 -4.11 -3.94 -4.27 -4.13 0.66", "91 (In2Ga) 1.86 2.14 4.75 4.37 4.94 4.75 0.51", "92 (InGaZn) 1.86 2.09 5.12 4.63 5.34 5.12 0.53", "93 (InGaZn) 1.81 2.05 5.99 5.55 6.20 5.99 0.12", "94 (GaZn2) 1.83 1.99 5.00 4.71 5.12 5.00 0.96", "95 (GaZn2) 1.80 2.11 4.59 4.30 4.73 4.60 0.79", "96 (Ga3) 1.85 1.97 3.75 3.42 3.95 3.76 0.07", "97 (InZn2) 1.88 2.01 5.00 4.56 5.19 5.01 0.68", "98 (In2Zn) 1.89 2.11 4.43 3.84 4.74 4.44 0.04", "99 (In2Ga) 1.86 2.21 5.02 4.67 5.29 5.03 0.42", "100 (InGaZn2) 1.94 2.18 -4.75 -4.47 -5.03 -4.75 0.54", "101 (In2Ga) 1.83 2.13 4.32 3.79 4.59 4.34 0.19", "102 (InGa2) 1.82 2.35 4.82 4.48 4.96 4.84 0.20", "103 (In2Ga) 1.90 2.20 5.26 4.89 5.42 5.26 0.66", "104 (In3Zn) 2.07 2.45 2.63 2.48 2.73 2.62 0.51", "105 (InGa2) 1.83 2.19 5.28 4.86 5.48 5.31 0.41", "106 (InGaZn) 1.84 2.14 5.82 5.29 6.02 5.82 0.34", "107 (In3Zn) 1.96 2.27 2.52 2.33 2.69 2.53 0.37", "108 (Ga3) 1.89 1.92 6.28 6.01 6.41 6.30 0.28", "109 (InGaZn) 1.81 2.07 5.10 4.63 5.36 5.10 0.61", "110 (InGa2) 1.82 2.23 5.11 4.75 5.31 5.13 0.73", "111 (InGaZn) 1.88 2.07 5.37 4.99 5.54 5.37 0.29", "112 (In2Zn) 1.94 2.08 4.93 4.57 5.14 4.92 0.50", "113 (In2Zn) 1.91 2.10 3.74 3.46 3.91 3.73 0.60", "114 (InGa2) 1.86 2.09 5.19 4.72 5.43 5.20 0.35", "115 (InZn3) 1.98 2.14 3.29 3.16 3.37 3.27 0.22", "116 (InGaZn) 1.84 2.12 -4.15 -3.79 -4.42 -4.16 0.68", "117 (In2Ga) 1.81 2.22 -5.33 -4.95 -5.56 -5.34 0.94", "118 (InGaZn) 1.80 2.11 4.03 3.88 4.14 4.03 0.13", "119 (InGaZn) 1.83 2.09 -3.32 -3.17 -3.42 -3.33 0.83", "120 (In2Zn2) 1.99 2.32 3.38 3.07 3.52 3.36 0.64", "121 (In2Ga) 1.81 2.12 4.68 4.23 4.95 4.69 0.47", "122 (Ga2Zn2) 1.88 2.35 3.51 3.30 3.61 3.51 0.92", "123 (In2Ga) 1.85 2.17 5.73 5.22 5.99 5.72 0.22", "124 (GaZn2) 1.85 2.01 5.06 4.83 5.17 5.05 0.11", "125 (InGaZn2) 1.90 2.17 -2.24 -2.01 -2.47 -2.26 0.90", "126 (InGaZn) 1.81 2.13 5.70 5.22 5.92 5.71 0.15", "127 (In2Ga) 1.85 2.12 5.11 4.81 5.35 5.12 0.56", "128 (Ga2Zn) 1.82 2.00 4.97 4.66 5.12 4.98 0.87", "129 (GaZn2) 1.82 1.94 3.77 3.54 3.87 3.77 0.57", "130 (Ga2Zn) 1.81 2.00 4.94 4.68 5.08 4.95 0.62", "131 (InGaZn) 1.86 2.08 6.10 5.58 6.32 6.10 0.24", "132 (InGaZn2) 1.90 2.29 -2.38 -2.22 -2.46 -2.38 0.74", "133 (In2Zn2) 1.90 2.25 -1.81 -1.69 -1.90 -1.81 0.72", "134 (Ga2Zn) 1.83 1.95 -5.07 -4.79 -5.29 -5.10 0.91", "135 (GaZn2) 1.81 1.92 3.72 3.46 3.89 3.74 0.28", "136 (Ga2Zn) 1.83 2.15 -3.44 -3.25 -3.47 -3.45 0.93", "137 (In3Zn) 2.05 2.61 -2.79 -2.51 -3.02 -2.78 0.80", "138 (In2GaZn) 1.89 2.23 -1.52 -1.33 -1.70 -1.51 0.11", "139 (InZn2) 1.89 2.03 4.97 4.52 5.15 4.97 0.29", "140 (InGaZn) 1.86 2.21 5.86 5.38 6.03 5.87 0.79", "141 (In2Ga) 1.83 2.21 5.23 4.69 5.53 5.24 0.27", "142 (In2Ga) 1.91 2.12 5.99 5.70 6.15 5.98 0.43", "143 (In2Zn2) 2.01 2.18 2.40 2.29 2.47 2.40 0.65", "144 (InGa2) 1.83 2.15 4.89 4.55 5.04 4.90 0.54", "145 (In3) 2.09 2.14 5.52 4.96 5.83 5.51 0.49", "146 (InGa2Zn) 1.89 2.34 4.02 3.76 4.19 4.03 0.30", "147 (In3) 2.07 2.16 3.97 3.58 4.23 3.98 0.42", "148 (InGaZn) 1.86 2.20 4.49 4.13 4.67 4.49 0.39", "149 (GaZn2) 1.81 1.93 5.24 4.77 5.38 5.25 0.60", "150 (In2Ga) 1.84 2.16 3.63 3.43 3.74 3.63 0.09", "151 (InGaZn) 1.78 2.16 4.72 4.37 4.92 4.73 0.33", "152 (In2Zn) 1.87 2.24 4.48 4.15 4.64 4.48 0.42", "153 (InGaZn2) 1.89 2.25 3.30 3.06 3.49 3.31 0.81", "154 (In2Zn) 1.83 2.20 4.09 3.94 4.15 4.10 0.08", "155 (In2GaZn) 1.81 2.41 -3.38 -3.09 -3.58 -3.39 0.63", "156 (In2Ga) 1.84 2.10 4.07 3.81 4.20 4.08 0.53", "157 (InGaZn) 1.81 2.14 5.22 4.78 5.43 5.23 0.40", "158 (GaZn2) 1.85 1.95 4.67 4.40 4.81 4.68 0.39", "159 (InZn2) 1.91 2.08 6.05 5.58 6.21 6.04 0.41", "160 (In2Ga) 1.89 2.04 4.61 4.25 4.78 4.62 0.27", "161 (Ga2Zn) 1.84 2.07 4.89 4.59 5.05 4.90 0.63", "162 (GaZn2) 1.80 1.89 3.64 3.35 3.76 3.65 0.26", "163 (Ga2Zn) 1.82 2.10 4.94 4.65 5.06 4.95 0.72", "164 (In2Ga) 1.90 2.07 5.48 4.94 5.73 5.48 0.63", "165 (InGa2) 1.83 2.18 5.75 5.27 5.96 5.77 0.50", "166 (In2Ga) 1.86 2.16 4.77 4.28 5.06 4.78 0.68", "167 (In2GaZn) 1.87 2.24 -2.64 -2.46 -2.79 -2.65 0.93"], "mean_size_of_C_Q_MHz": {"all": {"r²SCAN": 4.45, "LAK": 4.12, "HSE06": 4.62, "semicore r²SCAN": 4.45}, "the 74 with 3 metals": {"r²SCAN": 4.91, "LAK": 4.53, "HSE06": 5.09, "semicore r²SCAN": 4.91}, "the 22 with 4 metals": {"r²SCAN": 2.91, "LAK": 2.72, "HSE06": 3.05, "semicore r²SCAN": 2.91}}}, "run_times": ["r²SCAN ground state, with core levels and field gradients, in VASP (168 atoms): 868 s on 16 vCPUs (AMD EPYC).", "LAK ground state, with core levels and field gradients, in VASP (168 atoms): 1,357 s on 16 vCPUs (AMD EPYC).", "HSE06 ground state, with core levels and field gradients, in VASP (168 atoms): 4,102 s on 16 vCPUs (Intel Xeon).", "semicore r²SCAN ground state, with core levels and field gradients, in VASP (168 atoms): 3,047 s on 16 vCPUs (AMD EPYC)."]}